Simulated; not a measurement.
{"step": "NiCp(NO)* → Ni(cyclo[CCHCHCHCH])(NO)* + H*", "abbreviations": {"Cp": "cyclopentadienyl, C5H5"}, "face": "NiSi(010)", "about": "Part of a network of reactions for the thermal atomic layer deposition of NiSi on itself. The slab was cut from the crystal at rev-vdW-DF2's lattice (a = 5.156, b = 3.364, c = 5.600 Å), and is 6.7 Å thick, with its lowest 40% of atoms held and Ni and Si outermost. In rev-vdW-DF2 its surface energy is 16% above that of the lowest face that was tried, (111), at chemical potentials midway between those of the film's equilibria with its two neighbouring solids. In rev-vdW-DF2's tests of this slab with Cl, CO and an adatom, a finer k-mesh than the energies' moved an energy of adsorption by up to 0.01 eV (0.9%), a wider cell (where the site was the same) by 0.05 eV (3.9%), and more held layers by 0.03 eV (2.3%), where the percentages are of those energies' mean size. Large adsorbates in the wide cell also shift the top atoms sideways, by up to 0.5 Å, which those tests don't cover. ", "method": "Plane-wave PAW DFT in our DFT code. rev-vdW-DF2 made the structures and vibrations, from starts that learned potentials proposed, and r²SCAN+rVV10, optB88-vdW and RPBE are single points on those structures. optB88-vdW is close kin to rev-vdW-DF2, so their agreement shows little, and RPBE has no dispersion, so it binds large fragments too weakly. A star marks what is adsorbed. Each fragment is alone in its cell on a clean face, where a film that grows is crowded and rough. Energies are electronic, with no zero-point energy unless they say so. The slab is Ni40Si40, with its lowest 32 atoms held, in a cell of 1.16 nm² by 25 Å, with a dipole correction. Its k-mesh is 2×2 shifted for structures and 3×3 shifted for energies, which are extrapolated from a Gaussian smearing of 0.2 eV. Each energy had a search for lower electronic states. rev-vdW-DF2's also tested for a magnet, and the other methods have spin only where it found one. Wavenumbers are with the slab held still, so by the reduced mass the stretch of a bond to one of its atoms is too low, by up to about half where that atom is much the lighter. Reactants and products are each at their lowest found, and apart, from runs that aren't among those timed here. For a metal complex that any cycle doses, a whole silane, H2, O2, O3 and N2O, that is only among the forms in which it lands from the gas. Free molecules and solids were relaxed in rev-vdW-DF2 too, in cells and meshes of their own, and each method has one cutoff for them and the slab. Atoms count as bonded within 1.22 times the sum of their covalent radii plus 0.1 Å, and hollows of different stacking aren't told apart.", "search": "The learned potential PET-MAD began 18 scans and 40 guesses with the bonds half made, and refined the lowest, which it also tried at 24 other places. Another learned potential climbed from 32 copies of the lowest tops. DFT tried 2 of the lowest paths, and a lower one may exist. Moves between sites and conformers are taken to be faster than the step. One calculator jumped between all these structures, which is the likely cause of any warning on its trajectory's energy.", "known_errors": ["Against 15 barriers of small molecules on Ru, Rh, Ir and NiAl, derived from measurements (three are those of functionals that match molecular beams, one of them RPBE), the mean absolute error was 0.41 eV (46% of the mean size) in rev-vdW-DF2, 0.50 (55%) in r²SCAN+rVV10, 0.35 (39%) in optB88-vdW and 0.16 (18%) in RPBE. On average rev-vdW-DF2 put the 7 from the gas 0.56 eV (77%) too low, the 5 splittings on the surface 0.29 eV (31%) too low and the 3 recombinations 0.28 eV (22%) too high. In rev-vdW-DF2, 29 differences between them of over 0.2 eV (0.87 on average) were 58% off, and 86% had the right sign. So rev-vdW-DF2 missed our pass mark (0.2 eV and 25%, with differences under 50% off and 85% right in sign). RPBE met it. Trends between faces are barely tested. No measured case had a halogen, a precursor or a large ligand, or was on Mo or a silicide.", "In all 26 whole reactions that were checked against tabulated enthalpies (of metal halides, carbonyls and RuO₄), all four methods put the way from the gaseous precursor to the film too far uphill, by a mean 1.6 to 1.9 eV a molecule (47% to 57% of the mean size). Their spread doesn't show this error, and how it's shared among the steps is unknown.", "A random 162 steps were searched again on PET-MAD alone, about three times as hard and from another seed. In rev-vdW-DF2 its top was over 0.1 eV lower (about 14% of a typical barrier) in 24, and that much higher in 11. Only 10 of the lower ones were converged saddles that lead to the products, and those were at most 0.5 eV lower.", "As a test of the program alone, VASP made r²SCAN+rVV10 single points on the same structures for 1099 steps of smaller fragments without spin. Its barriers differed from our DFT code's by a mean 0.004 eV (0.6% of their mean size), and by at most 0.03."], "outcome": "The top is a saddle that was converged on DFT's forces, with a negative curvature along its mode. DFT relaxations from its two sides gave the structures before and after it. Those could stop at 0.05 eV/Å, so either may be a shelf and no true minimum.", "top_above_the_reactants_eV": {"rev-vdW-DF2": 1.38, "r²SCAN+rVV10": 1.4, "optB88-vdW": 1.45, "RPBE": 1.6, "range": "0.22 eV, 15% of their mean size (0.07 eV without RPBE)"}, "top_above_the_free_molecule_eV": {"rev-vdW-DF2": -1.45, "r²SCAN+rVV10": -1.92, "optB88-vdW": -1.48, "RPBE": 0.28, "range": "2.20 eV, 172% of their mean size (0.47 eV without RPBE)", "signs": "differ, but only by RPBE's"}, "reaction_energy_eV": {"rev-vdW-DF2": -0.12, "r²SCAN+rVV10": -0.29, "optB88-vdW": -0.07, "RPBE": 0.33, "range": "0.62 eV, 306% of their mean size (0.22 eV without RPBE)", "signs": "differ, but only by RPBE's"}, "rates": {"about": "By transition-state theory, at kT/h over the highest in free energy of the top and the two sides, with no tunnelling, diffusion or count of equivalent paths. Where two fragments meet, a constant is per site, and is to be multiplied by both coverages. The adsorbate's atoms vibrate harmonically on a rigid slab, with imaginary modes and those under 50 cm⁻¹ raised to that, which understates the entropy of what is loosely bound.", "°C": [200, 300, 400], "forward": {"rev-vdW-DF2_zero_point_change_to_the_top_eV": -0.21, "rev-vdW-DF2_prefactor_over_the_top_at_300_°C_per_s": "1.6e+12", "log10_rate_constant_per_s": {"rev-vdW-DF2": [-0.3, 1.9, 3.5], "r²SCAN+rVV10": [-0.6, 1.7, 3.3], "optB88-vdW": [-1.1, 1.3, 3.0], "RPBE": [-2.7, -0.1, 1.8], "range": [2.4, 2.0, 1.7], "range_without_RPBE": [0.8, 0.6, 0.5]}}, "backward": {"rev-vdW-DF2_zero_point_change_to_the_top_eV": -0.05, "rev-vdW-DF2_prefactor_over_the_top_at_300_°C_per_s": "9.9e+12", "log10_rate_constant_per_s": {"rev-vdW-DF2": [-2.5, 0.3, 2.2], "r²SCAN+rVV10": [-4.5, -1.5, 0.7], "optB88-vdW": [-2.7, 0.1, 2.0], "RPBE": [0.0, 2.3, 3.9], "range": [4.5, 3.8, 3.2], "range_without_RPBE": [2.0, 1.8, 1.5]}}, "from_the_gas": {"about": "Of an ideal gas that is trapped at every collision, and then either leaves or takes this step, on 15 sites a nm².", "collisions_per_site_and_s_at_10_Pa": [6500.0, 5900.0, 5500.0], "log10_chance_per_collision": {"rev-vdW-DF2": [0.0, 0.0, 0.0], "r²SCAN+rVV10": [0.0, 0.0, 0.0], "optB88-vdW": [0.0, 0.0, 0.0], "RPBE": [-6.5, -6.2, -5.9], "range": [6.5, 6.2, 5.9], "range_without_RPBE": [0.0, 0.0, 0.0]}}}, "in_rev-vdW-DF2": {"apart": {"NiCp(NO)*": "Ni to 2 Ni and 1 Si; N to 1 Ni and 2 Si; O to 1 Si", "Ni(cyclo[CCHCHCHCH])(NO)*": "Ni to 2 Ni and 1 Si; C to 1 Ni and 2 Si; C to 1 Ni; C to 1 Si; N to 1 Si; O to 1 Si", "H*": "H to 1 Si"}, "along_the_path": {"before": {"eV_against_the_top_on_the_structures_mesh": -1.36, "parting_C4–H5_Å": 1.09, "bonded": "Ni to 2 Ni and 1 Si; N to 1 Ni and 2 Si; O to 1 Si"}, "top": {"eV_against_the_top_on_the_structures_mesh": 0.0, "parting_C4–H5_Å": 1.52, "bonded": "Ni to 2 Ni and 1 Si; C to 1 Si; H to 1 Si; N to 1 Ni and 2 Si; O to 1 Si"}, "after": {"eV_against_the_top_on_the_structures_mesh": -0.9, "parting_C4–H5_Å": 2.92, "bonded": "Ni to 2 Ni and 1 Si; C to 1 Si; H to 1 Si; N to 1 Ni and 1 Si; O to 1 Si"}}, "at_the_top": {"bonds_to_the_slab_Å": {"Ni1–Si(s)": [2.52], "Ni1–Ni(s)": [2.64, 2.69], "C4–Si(s)": [1.95], "H5–Si(s)": [1.8], "N12–Si(s)": [1.85, 2.31], "N12–Ni(s)": [1.97], "O13–Si(s)": [1.72]}, "own_bonds_Å": {"Ni1–C2": 2.13, "Ni1–C4": 2.18, "C2–C4": 1.45, "Ni1–C6": 2.13, "C4–C6": 1.49, "Ni1–C8": 2.16, "C6–C8": 1.42, "Ni1–C10": 2.13, "C2–C10": 1.43, "C8–C10": 1.43, "Ni1–N12": 1.87, "N12–O13": 1.53}, "bader_charge_e": -2.28, "bader_charges_e": {"Ni1": 0.49, "C2": -0.1, "C4": -0.65, "C6": -0.13, "C8": -0.08, "C10": -0.09, "N12": -0.94, "O13": -0.96}, "work_function_eV": {"clean": 5.01, "with_it": 4.36}, "d_band_centre_of_the_bonded_atoms_when_clean_eV": -1.77, "largest_move_of_a_slab_atom_Å": 0.25, "wavenumbers_cm-1": "1339i 71 105 124 141 173 201 225 282 288 310 370 435 534 542 604 610 644 776 790 806 813 858 869 879 942 1000 1022 1037 1076 1146 1254 1302 1379 1385 3058 3106 3131 3146", "structure_Å": "Ni1 0.00 0.00 1.76; C2 -1.69 1.04 2.51; H3 -2.72 0.82 2.20; C4 -0.83 2.01 1.87; H5 -1.52 3.31 1.50; C6 0.44 1.89 2.63; H7 1.33 2.48 2.43; C8 0.30 0.94 3.67; H9 1.07 0.67 4.40; C10 -1.01 0.39 3.58; H11 -1.44 -0.38 4.23; N12 -0.75 -1.45 0.86; O13 -1.12 -2.81 1.47; Si(s) -0.31 1.79 0.01; Ni(s) 1.00 -1.68 -0.03; Ni(s) 1.79 0.83 -0.08; Si(s) -2.28 4.29 0.19; Si(s) -0.34 -3.61 0.17; Si(s) -2.23 -0.88 -0.11"}}, "doubts": ["Some of these results are doubtful; see the notes after them."], "notes_on_the_results": {"doubts": ["Ni(cyclo[CCHCHCHCH])(NO)* has a ring that lies on the slab, and holds its Ni by only one carbon, so it's well on the way to splitting."]}, "run_times": ["a search for a fragment's poses with the learned potential PET-MAD (93 atoms): 1,223 s on 16 vCPUs (Intel Xeon).", "a search for a step's saddles with the learned potential PET-MAD (93 atoms): 1,232 s on 16 vCPUs (Intel Xeon).", "rev-vdW-DF2 search for a saddle and its ends in our DFT code, with the learned potential PET-MAD choosing the steps (93 atoms): 718 s on 16 vCPUs (AMD EPYC).", "rev-vdW-DF2 relaxation of a slab in our DFT code (80 atoms): 40 s on 16 vCPUs (Intel Xeon).", "rev-vdW-DF2 single point on a slab in our DFT code, with a search for lower electronic states, 3 runs (80 to 93 atoms): 38 to 588 s each on 16 vCPUs (Intel Xeon).", "r²SCAN+rVV10 single point on a slab in our DFT code, with a search for lower electronic states, 2 runs (80 to 93 atoms): 375 to 477 s each on 16 vCPUs (Intel Xeon).", "optB88-vdW single point on a slab in our DFT code, with a search for lower electronic states, 2 runs (80 to 93 atoms): 35 to 223 s each on 16 vCPUs (AMD EPYC, Intel Xeon).", "RPBE single point on a slab in our DFT code, with a search for lower electronic states, 2 runs (80 to 93 atoms): 28 to 96 s each on 16 vCPUs (AMD EPYC, Intel Xeon).", "searches for saddles and their ends with a learned potential, and not DFT (93 atoms): 12 s on one shared H100.", "rev-vdW-DF2 force constants of an adsorbate by finite differences in our DFT code, 3 runs (93 atoms): 524 to 884 s each on 16 vCPUs (AMD EPYC, Intel Xeon)."]}